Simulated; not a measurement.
{"formula": "Sr2NiF7", "space_group": "P2_1/c", "property": "relaxed structure and formation energy", "method": {"name": "r²SCAN+U (U = 2.4 eV on Ni)", "program": "dft", "known_error": "On oxides and halides with a U in our tests, it missed measured formation enthalpies by 0.03 eV per atom and volumes by 1% on average. Its competing phases and elements may have used any of our builds. Put on one zero, their energies agreed within 0.13 meV per atom in nine of ten, but about one magnetic run in fifty ended in another state."}, "notes": ["A learned potential took the relaxation's first steps, and DFT finished it. No distortion of lower symmetry was looked for, except any that an order of spins or orbitals brings, so the crystal may be unstable against one.", "The hull is built from a list of measured and predicted phases of these elements, in the same method. Most of those were relaxed by a learned potential and then loosely by DFT, which in a few left the potential's cell as it was.", "The energies of the metals with a U, and of O₂, F₂ and Cl₂, each have a shift that is fitted to measured formation enthalpies.", "In our tests on fluorides of Cr and Co, the method favoured the metal's higher valence by about 0.2 eV per metal atom, which bears on the energy above the hull.", "A label such as Sr1 counts that element's sites, in the structure's order.", "The formation energy is relative to fcc Sr (ferromagnetic in r²SCAN, unlike the real metal; the moments lower that metal by about 8 meV per Sr atom), Ni's fitted energy and F₂'s fitted energy.", "Our list of phases has no other structure of this formula, so none was compared.", "In our tests on five chlorides and bromides, the gap in r²SCAN with a U was up to 1.5 eV too narrow. We have tested no fluoride, whose gap may be several eV too narrow.", "r²SCAN+U can choose the wrong magnetic order, or give one to a crystal that really has none."], "caution": "Some of these results are doubtful; see the notes after them.", "values": {"formation_energy_eV_per_atom": -3.324, "energy_above_hull_meV_per_atom": 1, "band_gap_eV": 1.42, "gap_is_direct": true, "least_direct_gap_eV": 1.42, "density_g_per_cm3": 4.53, "volume_Å3_per_atom": 13.45, "magnetic_order": "ferromagnetic", "kind_of_order_is_decided_in_this_method": false, "net_moment_μB_per_formula_unit": 1.0, "dimensions_of_bonding": 3, "is_polar": false, "nearest_neighbours_Å": {"Ni–F": 1.79, "Sr–F": 2.34}, "neighbours": {"Sr1": "9 F at 2.39 to 2.83 Å", "Sr2": "10 F at 2.34 to 2.99 Å [1 more F at 3.12 Å]", "Ni": "6 F at 1.79 to 2.00 Å [NiF₆ octahedron, uneven bonds, angles 86 to 96°]", "F1 and F5": "1 Ni at 1.79 to 1.82 Å and 2 Sr at 2.50 to 2.72 Å", "F2 and F7": "1 Ni at 2.00 Å and 3 Sr (2 at 2.50 to 2.55 and 1 at 2.85 to 2.99 Å)", "F3": "3 Sr (1 at 2.34, 1 at 2.39 and 1 at 2.40 Å)", "F4 and F6": "1 Ni at 1.80 to 1.83 Å and 3 Sr at 2.54 to 2.89 Å"}, "shortest_distances_of_other_pairs_Å": {"Sr–Ni": 3.3, "Sr–Sr": 3.79}, "lowest_mixture_of_other_formulas": [{"formula": "SrNiF5", "space_group": "P2_12_12_1", "share_of_atoms": 0.7, "formation_energy_eV_per_atom": -2.927, "structure_is_by_analogy": true}, {"formula": "SrF2", "space_group": "Fm-3m", "share_of_atoms": 0.3, "formation_energy_eV_per_atom": -4.254, "structure_is_from": "the Materials Project"}], "energy_above_that_mixture_meV_per_atom": 1}, "structure": {"cell": {"a": 5.413, "b": 10.759, "c": 9.25, "beta": 92.78}, "sites": [["Sr", "4e", 0.2359, 0.0643, 0.1385], ["Sr", "4e", 0.2277, 0.6699, 0.0317], ["Ni", "4e", 0.2995, 0.1362, 0.7062], ["F", "4e", 0.0585, 0.2441, 0.7567], ["F", "4e", 0.0394, 0.4928, 0.1627], ["F", "4e", 0.1326, 0.6189, 0.5022], ["F", "4e", 0.2537, 0.1919, 0.5237], ["F", "4e", 0.3744, 0.0807, 0.8858], ["F", "4e", 0.4682, 0.5281, 0.858], ["F", "4e", 0.4524, 0.7271, 0.2678]], "relaxed_in": "r²SCAN+U (U = 2.4 eV on Ni)", "before_relaxation": {"source": "a guess, made by putting other elements into another crystal's structure, and relaxing or resizing it with learned potentials", "space_group": "P2_1/c", "cell": {"a": 5.464, "b": 11.585, "c": 8.58, "beta": 91.51}, "sites": [["Sr", "4e", 0.2207, 0.0651, 0.1551], ["Sr", "4e", 0.2473, 0.7019, 0.0479], ["Ni", "4e", 0.3049, 0.1317, 0.6887], ["F", "4e", 0.0312, 0.2262, 0.7215], ["F", "4e", 0.123, 0.5152, 0.177], ["F", "4e", 0.1241, 0.6056, 0.5099], ["F", "4e", 0.2502, 0.1617, 0.4824], ["F", "4e", 0.3913, 0.1085, 0.8919], ["F", "4e", 0.4109, 0.5539, 0.8608], ["F", "4e", 0.4807, 0.7256, 0.3037]]}}, "notes_on_the_results": {"notes": ["The lowest orders that were compared lie within 1 meV per magnetic atom of each other, so in this method the crystal would order only below about 10 K, if at all, unless other pairs of spins couple more strongly.", "The crystal's relaxation moved far from the starting structure.", "Through its 9 F, Sr1 shares a face with 1 Ni, edges with 7 Sr and 1 Ni, and corners with 1 Sr and 2 Ni. Through its 10 F, Sr2 shares a face with 1 Ni, edges with 7 Sr and 2 Ni, and corners with 5 Sr and 2 Ni. Through its 6 F, Ni shares faces with 2 Sr, edges with 3 Sr, and corners with 4 Sr.", "The magnetic order is undecided, since the lowest states are too close to rank with confidence.", "Occupations of the d shells' natural orbitals, out of 1 for each spin, with U = 2.4 eV on Ni: Ni, majority 1.00 × 3, 0.99, 0.46 and minority 1.00 × 3, 0.31, 0.20.", "The electrons with a U may settle in several states, and this is the lowest that a search found in this cell.", "The band gap is direct, at a point near k = (0.03, 0, 0.4). Both edges of the gap belong to the majority spin. The valence bands are as high at Γ, to within 0.01 eV. The conduction bands are as low at a point near k = (0.12, 0, 0.38), to within 0.01 eV. Here k is in the reciprocal axes of the conventional cell."]}, "run_times": {"relaxation_and_ground_state": ["The learned potential PET-OMat, first guess at the structure, which DFT may not use (40 atoms): 11 s on 4 vCPUs (AMD EPYC).", "r²SCAN+U single point, 30 runs: from 9 s (40 atoms, 24 k-points, light settings) to 97 s (40 atoms, 72 k-points, spin-polarised) on 16 vCPUs (AMD EPYC), summing to 18 min.", "r²SCAN+U search for the lowest filling of the orbitals, 3 runs (40 atoms, spin-polarised, light settings): from 83 s to 23 min (both of those: 6 k-points) on 4 vCPUs (AMD EPYC), summing to 34 min.", "r²SCAN+U relaxation, 4 runs (40 atoms, spin-polarised): from 33 s (24 k-points, 2 steps) to 1.9 min (36 k-points, 12 steps) on 16 vCPUs (AMD EPYC), summing to 4.8 min.", "r²SCAN+U single point with band energies, 3 runs (40 atoms, 72 k-points, spin-polarised): from 53 s (bands at 10 k-points) to 80 s (bands at 30 k-points) on 16 vCPUs (AMD EPYC), summing to 3.5 min.", "Together these used 9.3 vCPU-hours."]}}